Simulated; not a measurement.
{"formula": "Sr9Sn3N2", "space_group": "P-3m1", "property": "orbital make-up of the electronic states", "method": {"name": "r²SCAN, with Löwdin's projections of the states", "program": "our DFT code", "known_error": "In our tests on 61 crystals, our DFT code and VASP agreed within 0.05 eV on a centre and 1 point on a share nine times in ten, but another choice of orbitals often changes a share by 10 to 60% of itself, and typically moves a centre by 0.1 eV, or by 0.3 for an early metal's d and 0.7 for a metal's p."}, "notes": ["Our DFT code projects the states on free atoms' orbitals, made orthogonal by Löwdin's method, and our own script averages over energy, so counts and shares are approximate.", "A shell's centre is the mean energy of the middle 80% of its filled states, over all its element's atoms, and its marks are the means around their 10% and 90% points. Its count includes its share of the bonds, so a formally empty shell has one too.", "What a shell has below the lowest energy that is counted, as in the 2s bands of N, O and F, is left out, so its count can be short.", "Energies are from the Fermi level, and states are counted down to −12 eV, or −17 for Sn 5s. A shell may have gaps between its marks, so its centre is a mean and needn't be a level. Weight in a distant band can pull a mark far out, and the centre too.", "Densities of states are of both spins, and are converged to about 5%, except beside narrow peaks and in dips. Those at the Fermi level are averaged over about 0.1 eV, so beside a steep edge they take in its tail.", "The rest of the states lies in shells that aren't named, such as most elements' outer s, or in no orbital, as between the atoms. Most metals' empty p shells aren't projected on, so their neighbours' counts and shares take in part of that weight.", "The empty d shell of Sr is projected on for the shares, and not for the counts.", "The d shell of Sr is wide enough to take in part of the neighbours' states, so its weight at the Fermi level can be too high.", "These states are calculated without spin–orbit coupling, which would split Sn 5p."], "caution": "The crystal's structure or ground state is in some doubt; see the notes after the results.", "values": {"filled_shells": {"Sn 5s": {"electrons_per_atom": 1.7, "centre_eV": -6.15, "lower_mark_eV": -6.4, "upper_mark_eV": -5.4}, "Sn 5p": {"electrons_per_atom": 4.3, "centre_eV": -0.67, "lower_mark_eV": -1.7, "upper_mark_eV": -0.2}, "N 2p": {"electrons_per_atom": 4.9, "centre_eV": -1.54, "lower_mark_eV": -2.2, "upper_mark_eV": -0.8}}, "states_at_the_fermi_level_per_eV_per_atom": 0.49, "mean_states_per_eV_per_atom_in_ranges_from_the_fermi_level": {"−1.5 to 0 eV": 0.97, "−0.3 to 0 eV": 1.03, "0 to 0.3 eV": 0.22, "0 to 1.5 eV": 0.11}, "shares_at_the_fermi_level_percent": {"Sn 5p": 48, "Sr 4d": 41, "N 2p": 4, "the rest": 7}, "states_at_the_fermi_level_per_eV_per_atom_of_its_element": {"Sr 4d": 0.31, "Sn 5s": 0.004, "Sn 5p": 1.1, "N 2p": 0.12}}, "structure": {"cell": {"a": 7.44, "c": 9.137}, "sites": [["Sr", "3e", 0.5, 0, 0], ["Sr", "6i", 0.1746, 0.8254, 0.322], ["Sn", "1a", 0, 0, 0], ["Sn", "2d", "1/3", "2/3", 0.6626], ["N", "2d", "1/3", "2/3", 0.1708]], "relaxed_in": "r²SCAN", "starting_structure": "a calculated one from the Alexandria database"}, "ground_state": {"method": "r²SCAN", "program": "our DFT code", "energy_above_hull_meV_per_atom": 0, "magnetic_order": "ferromagnetic"}, "notes_on_the_results": {"notes": ["Within 1.5 eV of the Fermi level the density of states, per eV and atom and averaged over about 0.1 eV, is highest (1.19) at −0.30 eV. It stays above half of that from −1.63 to −0.03 eV, which reaches beyond those 1.5 eV. Unaveraged, it is under 0.002, as in a gap or a very light band, from about +0.48 to +0.93 eV.", "The remaining notes are on the crystal's structure and ground state.", "DFT often gives a metal weak moments that the real one lacks, so this one's may not be real."]}, "run_times": {"this_property": ["Our DFT code, r²SCAN single point with density of states, 2 runs (14 atoms, 144 k-points, 800-point k-mesh for the density of states, spin-polarised): 76 to 77 s each on 16 vCPUs (AMD EPYC).", "Of these, the runs added for the analysis of the shells (methods run: r²SCAN) used 21 vCPU-minutes.", "Of these, the runs added for the analysis of the Fermi level (methods run: r²SCAN) used 20 vCPU-minutes.", "A calculation may also rest on runs that weren't added for it."]}}